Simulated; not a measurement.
{"formula": "Tl2BiScS4", "space_group": "P2/m", "property": "band gap", "method": {"name": "HSE06, without phonons or spin–orbit coupling, but for the values that name the coupling", "program": "dft", "known_error": "In our tests on 56 compounds of Tl, Pb or Bi, HSE06 without spin–orbit coupling missed the measured gap by 0.5 eV on average, and was usually too wide."}, "notes": ["The change that spin–orbit coupling makes to the gap is from HSE06 made self-consistent with it.", "In our tests on 16 gaps under 4 eV, HSE06 with the coupling was 0.2 eV narrower than measured on average, and it can be 1 eV narrower in an ionic crystal.", "Coordinates of k are in the reciprocal axes of the conventional cell."], "structure": {"cell": {"a": 6.872, "b": 3.921, "c": 7.717, "beta": 106.79}, "sites": [["Tl", "1a", 0, 0, 0], ["Tl", "1e", 0.5, 0.5, 0], ["Bi", "1f", 0, 0.5, 0.5], ["Sc", "1g", 0.5, 0, 0.5], ["S", "2m", 0.2544, 0, 0.704], ["S", "2n", 0.2855, 0.5, 0.3057]], "relaxed_in": "r²SCAN+rVV10", "starting_structure": "a calculated one from the Alexandria database"}, "values": {"band_gap_eV": 1.11, "gap_type": "indirect", "valence_top_at": "zone-boundary point k = (0, 0, 0.5)", "conduction_bottom_at": "zone-boundary point k = (0.5, 0.5, −0.5)", "least_direct_gap_eV": 1.68, "least_direct_gap_at": "Γ", "band_gap_with_spin_orbit_eV": 0.69, "least_direct_gap_with_spin_orbit_eV": 1.16}, "ground_state": {"method": "r²SCAN+rVV10", "program": "dft", "energy_above_hull_meV_per_atom": 15, "band_gap_eV": 0.82, "band_gap_with_spin_orbit_eV": 0.42, "magnetic_order": "none"}, "run_times": {"this_property": ["HSE06 single point with band energies, 2 runs (8 atoms): 14 s (30 k-points, bands at 1 k-point) and 31 s (80 k-points, bands at 5 k-points) on 16 vCPUs (Intel Xeon).", "HSE06+SOC single point with band energies (8 atoms, 30 k-points, bands at 1 k-point): 39 s on 16 vCPUs (AMD EPYC).", "Together these used 22 vCPU-minutes."]}}